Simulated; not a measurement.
{"step": "Sc(Me-amd)3* → Sc(CH3NC(CH3)NCH2)(Me-amd)2* + H*", "covered_by": "C2H5*, 7 in the cell, or 3.4 a nm²", "abbreviations": {"Me-amd": "N,N'-dimethylacetamidinate, C4H9N2"}, "face": "Al₃Sc(111)", "about": "Part of a network of reactions for the thermal atomic layer deposition of Al3Sc on itself. The slab was cut from the crystal at rev-vdW-DF2's lattice (a = 4.094 Å), and is 7.3 Å thick, with its lowest 50% of atoms held and Al and Sc outermost. In rev-vdW-DF2 it had the lowest surface energy of 9 endings of 5 low-index faces that aren't polar, each in its smallest cell, at chemical potentials midway between those of the film's equilibria with its two neighbouring solids. In rev-vdW-DF2's tests of this slab with Cl, CO and an adatom, a finer k-mesh than the energies' moved an energy of adsorption by up to 0.03 eV (2.3%), a wider cell (where the site was the same) by 0.04 eV (2.8%), and more held layers by 0.11 eV (7.6%), where the percentages are of those energies' mean size.", "method": "Plane-wave PAW DFT in our DFT code. rev-vdW-DF2 made the structures and vibrations, from starts that learned potentials proposed, and r²SCAN+rVV10, optB88-vdW and RPBE are single points on those structures. optB88-vdW is close kin to rev-vdW-DF2, so their agreement shows little. RPBE has no dispersion, so it binds large fragments too weakly, to the slab and to each other. A star marks what is adsorbed. Energies are electronic, with no zero-point energy unless they say so. PET-MAD ran with D3 dispersion. The slab is Al84Sc28, with its lowest 56 atoms held, in a cell of 2.03 nm² by 27.5 Å, with a dipole correction. Its k-mesh is 2×2 shifted for structures and 2×2 shifted for energies, which are extrapolated from a Gaussian smearing of 0.2 eV. Each energy had a search for lower electronic states. rev-vdW-DF2's also tested for a magnet, and the other methods have spin only where it found one. In a bond or a structure the slab's atoms are marked (s) and the layer's (l), and z is from the slab's highest atom under the layer alone. Atoms count as bonded within 1.22 times the sum of their covalent radii plus 0.1 Å, and hollows of different stacking aren't told apart. Wavenumbers are with the slab held still, so by the reduced mass the stretch of a bond to one of its atoms is too low, by up to about half where that atom is much the lighter. The layer is held still too, so the stretch of a heavy atom's bond to one of its light atoms can be several times too low. The layer's copies are spectators, and whatever the equation names is added to them. Every structure has that same count, which stay whole on the slab but are arranged anew, and its energy is taken against the layer alone, as its own search arranged it, which needn't be the lowest way. What is added can squeeze the spectators into the rest of a small cell, which can cost more than on a wide face at this coverage. Only a metal atom that is added, bare or in a complex, may bond to spectators, and not if one of its ligands is their like. Any other bond to one counts as another species, and so as another step. Whether such a layer would form, or last at a process's temperature, isn't tested here. Each reactant and product is at its lowest found, in a cell of its own with the whole layer. But Sc(Me-amd)3* was sought by landing the free molecule, so a lower form may lie behind a barrier. A path may pass through such a form, and the values still count from the given one.", "the_layer_alone_in_rev-vdW-DF2": {"copies_by_their_bonds": {"C to 1 Al and 1 Sc; H to 1 Sc": 4, "C to 1 Al and 1 Sc; C to 1 Sc": 3}}, "search": "The learned potential PET-MAD began 18 scans and 40 guesses with the bonds half made, tried tops in 80 further arrangements of the spectators, and refined the lowest. DFT tried 2 of its lowest paths, and a lower one may exist. Moves between sites, of the spectators too, are taken to be faster than the step.", "known_errors": ["Against 15 barriers of small molecules on Ru, Rh, Ir and NiAl, derived from measurements (three are those of functionals that match molecular beams, one of them RPBE), the mean absolute error was 0.41 eV (46% of the mean size) in rev-vdW-DF2, 0.50 (55%) in r²SCAN+rVV10, 0.35 (39%) in optB88-vdW and 0.16 (18%) in RPBE. On average rev-vdW-DF2 put the 7 from the gas 0.56 eV (77%) too low, the 5 splittings on the surface 0.29 eV (31%) too low and the 3 recombinations 0.28 eV (22%) too high. In rev-vdW-DF2, 29 differences between them of over 0.2 eV (0.87 on average) were 58% off, and 86% had the right sign. So rev-vdW-DF2 missed our pass mark (0.2 eV and 25%, with differences under 50% off and 85% right in sign). RPBE met it. Trends between faces are barely tested. No measured case had a halogen, a precursor or a large ligand, or was on Mo or a silicide.", "In all 26 whole reactions that were checked against tabulated enthalpies (of metal halides, carbonyls and RuO₄), all four methods put the way from the gaseous precursor to the film too far uphill, by a mean 1.6 to 1.9 eV a molecule (47% to 57% of the mean size). Their spread doesn't show this error, and how it's shared among the steps is unknown.", "That check is of clean faces. Among spectators only two values were checked, water's binding among O on Ru and CO's barrier to burning among O on Rh (with 0.44 of a layer, against the measured 0.5), and the mean absolute error was 0.18 eV (20% of the mean size) in rev-vdW-DF2, 0.33 (37%) in r²SCAN+rVV10, 0.18 (21%) in optB88-vdW and 0.27 (30%) in RPBE. These are too few for a pass.", "A lower arrangement may exist. A fragment that is no step's reactant has seldom had such a start.", "Of 161 random states and tops on covered faces, a search twice as long from another seed found one lower by over 0.1 eV for 29 (18%), by 1.12 eV at most, and only a higher one for 25. It found one for 1 of the 2 that had none.", "In 14 random cases with no spin in the narrower cells, VASP's r²SCAN+rVV10 gave the saddles' heights over their two ends within 0.008 eV of this program's on average (1.0% of their mean size), and 0.04 eV at worst."], "outcome": "The top is a saddle that was converged on DFT's forces, with a negative curvature along its mode. DFT relaxations from its two sides gave the structures before and after it. Those could stop at 0.05 eV/Å, so either may be a shelf and no true minimum.", "top_above_the_reactants_eV": {"covered": {"rev-vdW-DF2": 1.03, "r²SCAN+rVV10": 1.07, "optB88-vdW": 1.07, "RPBE": 1.19, "range": "0.16 eV, 15% of their mean size (0.04 eV without RPBE)"}, "clean": {"rev-vdW-DF2": 0.92, "r²SCAN+rVV10": 1.01, "optB88-vdW": 0.97, "RPBE": 1.17}}, "top_above_the_free_molecule_eV": {"covered": {"rev-vdW-DF2": -0.38, "r²SCAN+rVV10": -0.36, "optB88-vdW": -0.78, "RPBE": 3.78, "range": "4.56 eV, 344% of their mean size (0.42 eV without RPBE)", "signs": "differ, but only by RPBE's"}, "clean": {"rev-vdW-DF2": -1.69, "r²SCAN+rVV10": -1.71, "optB88-vdW": -1.81, "RPBE": 1.41}}, "rise_of_the_top_from_the_clean_face_eV": {"rev-vdW-DF2": 1.31, "r²SCAN+rVV10": 1.35, "optB88-vdW": 1.03, "RPBE": 2.38, "range": "1.35 eV, 89% of their mean size (0.32 eV without RPBE)", "signs": "agree"}, "entrance": "PET-MAD pressed the molecule through the layer onto the slab and lifted it off in several ways, and DFT relaxed only the highest point of the lowest one or two, with the height of its centre held and springs that keep its bonds from stretching far, which can raise it. A point whose layer then moved by over 0.8 Å is passed over, so the easiest way in may be lower. It lay 5.4 Å from the slab, and at 0.35 eV against the free molecule in rev-vdW-DF2. It was still 1.4 Å above the layer there, so that energy probably comes from bending the molecule or rearranging the layer, which weren't told apart. It may be a real cost of getting ready to bind, or may be the search's.", "rates": {"about": "By transition-state theory, at kT/h over the highest in free energy of the top and the two sides, with no tunnelling, diffusion or count of equivalent paths. Where two fragments meet, a constant is per site, and is to be multiplied by both coverages. The adsorbate's atoms vibrate harmonically on a rigid slab, with imaginary modes and those under 50 cm⁻¹ raised to that, which understates the entropy of what is loosely bound. They leave out the layer's own vibrations and the entropy of its arrangements. The products apart have no energy here, so no rise to them is counted.", "°C": [200, 300, 400], "forward": {"rev-vdW-DF2_zero_point_change_to_the_top_eV": -0.21, "rev-vdW-DF2_prefactor_over_the_top_at_300_°C_per_s": "2.7e+12", "log10_rate_constant_per_s": {"rev-vdW-DF2": [3.6, 5.2, 6.4], "r²SCAN+rVV10": [3.2, 4.9, 6.0], "optB88-vdW": [3.2, 4.9, 6.0], "RPBE": [1.9, 3.8, 5.2], "range": [1.7, 1.4, 1.2], "range_without_RPBE": [0.4, 0.3, 0.4]}}, "from_the_gas": {"about": "Of an ideal gas that is trapped at every collision, and then either leaves or takes this step, on 15 sites a nm². It assumes a free way to where the path begins, which may be a ready hole in the layer, so the real chance may be orders of magnitude lower.", "collisions_per_site_and_s_at_10_Pa": [4700.0, 4200.0, 3900.0], "log10_chance_per_collision_if_the_way_in_is_free": {"rev-vdW-DF2": [-5.6, -6.4, -6.9], "r²SCAN+rVV10": [-5.8, -6.6, -7.1], "optB88-vdW": [-1.4, -2.9, -4.0], "RPBE": [-50.0, -43.0, -38.1], "range": [48.6, 40.1, 34.1], "range_without_RPBE": [4.4, 3.7, 3.1]}}}, "in_rev-vdW-DF2": {"apart": {"Sc(Me-amd)3*": "Sc to 3 Al and 1 Sc; N to 1 Sc (×2); N to 1 Al"}, "along_the_path": {"before": {"eV_against_the_top_on_the_structures_mesh": -1.03, "parting_C43–H44_Å": 1.1, "bonded": "Sc to 3 Al and 1 Sc; N to 1 Sc (×2); N to 1 Al"}, "top": {"eV_against_the_top_on_the_structures_mesh": 0.0, "parting_C43–H44_Å": 1.65, "bonded": "Sc to 3 Al and 1 Sc; N to 1 Sc (×2); N to 1 Al; C to 1 Sc; H to 1 Al and 1 Sc"}, "after": {"eV_against_the_top_on_the_structures_mesh": -0.35, "parting_C43–H44_Å": 2.25, "bonded": "Sc to 2 Al and 1 Sc; N to 1 Sc (×2); N to 1 Al; C to 1 Sc; H to 1 Al and 1 Sc"}}, "at_the_top": {"bonds_to_the_slab_Å": {"Sc1–Al(s)": [3.03, 3.1, 3.4], "Sc1–Sc(s)": [3.5], "N21–Sc(s)": [2.36], "N36–Sc(s)": [2.26], "N42–Al(s)": [1.99], "C43–Sc(s)": [2.65], "H44–Al(s)": [1.9], "H44–Sc(s)": [1.98]}, "own_bonds_Å": {"Sc1–N6": 2.22, "C2–N6": 1.44, "Sc1–C7": 2.63, "N6–C7": 1.34, "C7–C8": 1.51, "Sc1–N12": 2.21, "C7–N12": 1.33, "N12–C13": 1.44, "Sc1–N21": 2.31, "C17–N21": 1.47, "Sc1–C22": 2.61, "N21–C22": 1.37, "C22–C23": 1.5, "Sc1–N27": 2.22, "C22–N27": 1.31, "N27–C28": 1.45, "C32–N36": 1.46, "N36–C37": 1.32, "C37–C38": 1.5, "Sc1–N42": 2.38, "C37–N42": 1.37, "N42–C43": 1.44}, "bader_charge_e": -1.3, "bader_charges_e": {"Sc1": 1.79, "C2": 0.37, "N6": -1.2, "C7": 0.99, "C8": 0.0, "N12": -1.2, "C13": 0.35, "C17": 0.3, "N21": -1.22, "C22": 0.97, "C23": 0.0, "N27": -1.22, "C28": 0.35, "C32": 0.31, "N36": -1.2, "C37": 0.96, "C38": 0.02, "N42": -1.42, "C43": 0.1}, "work_function_eV": {"the_layer_alone": 3.45, "with_it": 2.83}, "wavenumbers_cm-1": "937i 46 50 58 71 75 80 82 92 94 107 116 125 129 131 153 158 162 165 177 181 201 203 211 213 218 233 238 241 245 263 265 269 283 304 333 340 345 356 359 382 417 504 518 530 539 544 549 557 562 587 614 723 783 788 816 936 940 946 960 995 998 1002 1025 1029 1052 1062 1068 1075 1083 1088 1107 1107 1118 1132 1132 1133 1148 1167 1194 1319 1321 1334 1339 1343 1345 1371 1379 1386 1393 1398 1404 1406 1410 1415 1419 1421 1422 1429 1430 1432 1434 1437 1440 1443 1446 1452 1456 1466 1486 1516 1541 2848 2860 2868 2873 2875 2896 2906 2916 2932 2933 2934 2945 2948 2965 2978 2989 2993 2993 2995 2999 3006 3028 3035 3044 3057 3071", "to_the_nearest_spectators_Å": ["H19–H(l) 1.91", "H46–H(l) 1.94", "H35–H(l) 2.12"], "structure_Å": "Sc1 0.00 0.00 2.38; C2 -1.09 0.43 5.67; H3 -0.93 1.29 6.34; H4 -2.12 0.50 5.30; H5 -1.03 -0.49 6.30; N6 -0.19 0.41 4.55; C7 1.14 0.50 4.69; C8 1.84 0.56 6.03; H9 1.15 0.58 6.87; H10 2.51 -0.32 6.14; H11 2.49 1.45 6.08; N12 1.81 0.51 3.54; C13 3.25 0.57 3.53; H14 3.72 -0.27 4.09; H15 3.60 0.52 2.49; H16 3.64 1.51 3.96; C17 1.89 -2.73 2.92; H18 1.96 -3.83 2.85; H19 2.75 -2.32 2.37; H20 1.99 -2.43 3.98; N21 0.67 -2.21 2.30; C22 -0.49 -2.49 2.98; C23 -0.57 -3.64 3.94; H24 -0.23 -3.32 4.94; H25 -1.61 -3.99 4.05; H26 0.06 -4.48 3.62; N27 -1.46 -1.62 2.79; C28 -2.73 -1.77 3.47; H29 -3.42 -1.00 3.12; H30 -2.63 -1.67 4.57; H31 -3.18 -2.75 3.26; C32 2.18 4.11 2.80; H33 2.50 3.48 3.65; H34 1.80 5.07 3.19; H35 3.06 4.34 2.19; N36 1.20 3.42 1.96; C37 0.09 3.00 2.56; C38 -0.25 3.42 3.96; H39 0.58 3.16 4.64; H40 -1.16 2.94 4.33; H41 -0.38 4.51 4.01; N42 -0.74 2.20 1.82; C43 -2.12 1.94 2.14; H44 -2.82 2.95 1.05; H45 -2.53 2.47 3.01; H46 -2.32 0.85 2.24; Sc(s) 0.93 -2.35 -0.04; Al(s) 1.61 0.44 -0.23; Al(s) -1.28 -0.53 -0.32; Al(s) -0.58 2.18 -0.17; Sc(s) 2.02 3.31 -0.14; Sc(s) -3.44 1.46 -0.10; Al(s) -3.04 4.28 -0.29; H(l) 4.56 -1.83 2.70; H(l) -4.21 0.57 1.88; H(l) 5.03 4.96 2.67"}}, "notes": ["In RPBE the reactant lies above the free molecule at this structure, so barriers and rates from that state mean little there."], "run_times": ["a search for a fragment's layers with the learned potential PET-MAD (287 atoms): 15,660 s on 16 vCPUs (Intel Xeon).", "anneals by molecular dynamics, and relaxations with a learned potential, and not DFT (161 atoms): 42 s on one shared H100.", "relaxations with a learned potential, and not DFT (161 atoms): 2 s on one shared H100.", "rev-vdW-DF2 relaxation of a slab in our DFT code, 4 runs (161 atoms): 114 to 384 s each on 16 vCPUs (AMD EPYC, Intel Xeon).", "rev-vdW-DF2 single point on a slab in our DFT code, with a search for lower electronic states, 4 runs (161 to 207 atoms): 58 to 582 s each on 16 vCPUs (AMD EPYC, Intel Xeon).", "a search for a fragment's poses with the learned potential PET-MAD (158 atoms): 4,463 s on 16 vCPUs (AMD EPYC).", "a search for a step's saddles with the learned potential PET-MAD, 2 runs (158 to 207 atoms): 2,524 to 2,796 s each on 16 vCPUs (AMD EPYC, Intel Xeon).", "a search for a fragment's poses among spectators with the learned potential PET-MAD (207 atoms): 5,028 s on 16 vCPUs (Intel Xeon).", "rev-vdW-DF2 search for a saddle and its ends in our DFT code, with the learned potential PET-MAD choosing the steps (207 atoms): 2,222 s on 16 vCPUs (Intel Xeon).", "r²SCAN+rVV10 single point on a slab in our DFT code, with a search for lower electronic states, 2 runs (161 to 207 atoms): 234 to 395 s each on 16 vCPUs (Intel Xeon).", "optB88-vdW single point on a slab in our DFT code, with a search for lower electronic states, 2 runs (161 to 207 atoms): 71 to 80 s each on 16 vCPUs (Intel Xeon).", "RPBE single point on a slab in our DFT code, with a search for lower electronic states, 2 runs (161 to 207 atoms): 29 to 45 s each on 16 vCPUs (AMD EPYC).", "rev-vdW-DF2 force constants of an adsorbate by finite differences in our DFT code, 8 runs (207 atoms): 994 to 3,654 s each on 16 vCPUs (AMD EPYC, Intel Xeon)."]}